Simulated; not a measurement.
{"title": "Co-reactant's ligand exchange, on hydroxylated monoclinic HfO₂(001), with 7.6 bridging OH per nm²: first AlCl₃ monomer binds at O–H and loses Cl as HCl; and in this step H₂O replaces the grafted group's Cl with OH, releasing HCl", "sort": "co-reactant's ligand exchange", "process": "Steps of this sort occur in a co-reactant's half-cycle of atomic layer deposition. These molecules and this surface are one of many combinations that were calculated for comparison, and need not be a working process.", "equation": "O–AlCl₂* + H₂O → O–AlCl(OH)* + HCl", "notation": "A star marks what is bound to the surface. The atoms before a grafted atom count the surface's hydrogens that its ligands have taken, and it may be bonded to more.", "surface": "hydroxylated monoclinic HfO₂(001), with 7.6 bridging OH per nm², carrying the product of O–H* + AlCl₃ → O–AlCl₂* + HCl. Its Al atom is bonded to two O and one OH of the face's own. Beyond those equations, a proton has moved between the face's own groups, making an OH bonded to two Hf", "molecules": ["AlCl₃, aluminium trichloride", "H₂O, water", "HCl, hydrogen chloride"], "series": [{"series": "on several surfaces: first AlCl₃ monomer binds at X–H and loses Cl as HCl; and in this step H₂O replaces the grafted group's Cl with OH, releasing HCl", "what_changes": "the surface", "here": "hydroxylated monoclinic HfO₂(001), with 7.6 bridging OH per nm²"}, {"series": "on hydroxylated monoclinic HfO₂(001), with 7.6 bridging OH per nm²: first AlL₃ binds at O–H and loses L as HL; and in this step H₂O replaces the grafted group's L with OH, releasing HL", "what_changes": "the ligand L", "here": "Cl"}], "method": {"slab": "The slab was cut from the bulk crystal, with 4 trilayers, of which the lowest is held. Water was split on it, at places that were sought with the learned potential PET-MAD and ranked in r²SCAN+rVV10. Its back has the same ending, which is held too. The cell has r²SCAN+rVV10's own lattice constants. For this record DFT relaxed all but the 36 held atoms of the slab's 122 (AlHf₃₂H₁₅O₇₂Cl₂), in a periodic cell of 10.18 by 10.37 Å at 90° (1.06 nm²) that is 27.5 Å high. Any DFT that went into making the slab beforehand, as for its lattice constants, was done in our DFT code, another plane-wave PAW code.", "dft": "Plane-wave PAW DFT in VASP 6.6.1, with a cutoff of 500 eV, the Γ point alone, Gaussian smearing of 0.01 eV and a dipole correction. Each gas is one molecule in a box, at the same cutoff. The PAW datasets are VASP's Al, Cl_h, H_GW, Hf_sv_GW and O_GW_new, whose projectors are applied in real space on slabs. Structures were converged on r²SCAN+rVV10's own forces, to 0.03 eV/Å unless a doubt says otherwise, by our optimiser, in which a learned potential only chooses the next point. Each energy is then a single point from a fresh start, with its total moment held at a whole number. Where a closed shell on a slab had orbitals that polarise easily, or a narrow gap, a start with opposed moments was tried too, and a triplet if that won, if the gap was narrow or, in r²SCAN+rVV10, if one atom had filled and empty levels close together. A molecule with a small gap was tried at other total moments. Other methods began from r²SCAN+rVV10's moments, and on a slab kept an open shell's total. The lowest state is given, and that search can miss a lower one. The values in HSE06-D3(BJ), rev-vdW-DF2 and RPBE are such single points on r²SCAN+rVV10's structures, and not those methods' own minima or saddles. RPBE has no dispersion term, so can put a state that dispersion binds, as it does a large adsorbed molecule, far too high. Short launches in RPBE start each run, seed its spins, and print the charges of r²SCAN+rVV10's orbitals, which they then hold still. Their energies and forces, of which VASP can warn, aren't used.", "search": "Paths were searched with the potential PET-MAD (PET-MAD-S 1.6, learned from r²SCAN without spin), with D3(BJ) added. From 6 choices of reacting atoms it relaxed 220 poses with the bonds half made, tried to climb from 36 of them to saddles, and drove the bonds from 20 other starts, and found 15 paths, repeats included. The choices were of these sorts: at the grafted Al, with the molecule's hydrogen going straight to the Cl; at the grafted Al, with the molecule's proton passed on by an OH bonded to two Hf; at the grafted Al, with the molecule's proton passed on by an OH bonded to one Al and two Hf. A second learned potential made 154 further searches for saddles and relaxed 200 poses of the adsorbed gas. The path that is given began as the second potential's proposal. 8 of the lowest paths were then tried in DFT. The record gives one that runs downhill from the gas if there is one, and otherwise the lowest, preferring those without side reactions. Each saddle has a negative curvature in DFT, and was followed down on both sides. A lower path, or another reaction altogether, may exist. Any barrier between the gas and the path's start wasn't searched for in DFT.", "zero_point_terms": "They are harmonic, from the vibrations of 10 atoms at and around the reacting bonds, with all the others held. Each is for r²SCAN+rVV10's own states, and needn't suit a method whose value is between others. DFT's are from central differences of 0.03 Å, which soften the turning of an X–H, so that a free H₂'s or HF's reads up to about 200i cm⁻¹. "}, "known_errors": ["This sort of step missed our check against measurements. Against 4 measured apparent activation energies, of silanes with silica's OH and of water with Al–CH₃, with zero-point terms added, r²SCAN+rVV10 was off by 0.27 eV on average (31% of their mean size), and too low in 2. On the same structures the error was 0.26 eV (30%) in HSE06-D3(BJ), 0.28 eV (33%) in rev-vdW-DF2, 0.48 eV (56%) in RPBE. Of 5 differences over 0.3 eV between those cases, r²SCAN+rVV10 had the right sign in 3, and was off by 0.45 eV (55%) on average. One reference was measured in supercritical CO₂, and one is our slope through two measured rates. No barrier of a metal precursor, or on a nitride, was checked. As a rough test of energies, one molecule's ligand exchanges in r²SCAN+rVV10 released this share of a whole cycle's measured heat, which includes the film's condensation: 72% for Al₂O₃. These checks, and any counts of repeated searches, are from calculations in our DFT code, another code. On our DFT code's structures for 81 cases, VASP's barriers and energies differed from that code's by a mean 0.016 eV in r²SCAN+rVV10 (1.4% of their mean size), by 0.009 eV or less in HSE06-D3(BJ) and RPBE (under 1%), and by 0.031 eV in rev-vdW-DF2 (3%). In the 38 quickest of 64 cases that were repeated whole, r²SCAN+rVV10's values differed by a median 0.013 eV (1%). But three of those searches ended with another path or site, and had values up to fourfold, or 1.5 eV, apart.", "In 97 random steps of this kind, searched with one potential, a second search with twice the tries found a path more than 0.1 eV lower, or one with no barrier, in 16, where barriers averaged 0.9 eV. Three slower ones hadn't ended, and neither search can find a mechanism that wasn't among its routes.", "In our DFT code, a finer k-mesh moved barriers and reaction energies by under 0.01 eV on average (under 1%), and by 0.17 eV at most.", "Energies are electronic ones, extrapolated to no smearing, with no zero-point, thermal or entropy terms and no spin–orbit coupling. They hold for this slab and coverage, and the slab's size wasn't varied for this case."], "doubts": ["Some of these results are doubtful; see the notes after them."], "reacting_bonds": {"site_and_mechanism": "at the grafted Al, with the molecule's hydrogen going straight to the Cl", "bonds_to_form": ["H124–Cl122", "Al120–O123"], "bonds_to_break": ["O123–H124"], "bonds_free_to_break_or_stay": ["Al120–Cl122"]}, "outcome": "Two saddles were found on the path. After that the atoms had to be dragged into the product's bonding, and fell out of it when they were let go, so the path's end is no minimum. The path's end lies 0.54 eV above saddle 1, so the whole step needs more than its barrier. The path's largest rise is from the adsorbed complex to the products apart.", "values": [{"quantity": "barrier, for a part of the step", "definition": "The energy of saddle 1 less that of the adsorbed complex. It's the path's largest rise from a minimum to a later saddle. The path itself starts 0.59 eV above the latter, and no barrier between those two was calculated. In RPBE, another of the path's saddles or minima gives a larger value, which is the one given.", "eV": {"r²SCAN+rVV10": 0.83, "HSE06-D3(BJ)": 0.76, "rev-vdW-DF2": 0.72, "RPBE": 0.61}, "agreement": "The slab's 3 methods with dispersion span 0.11 eV, or 13% of r²SCAN+rVV10's value.", "zero_point_term_to_add_eV": {"r²SCAN+rVV10": -0.06}}, {"quantity": "saddle's energy from the gas, for a part of the step", "definition": "The energy of saddle 1 less that of the reactants apart. It's negative where the saddle lies below the gas's level. In RPBE, another of the path's saddles or minima gives a larger value, which is the one given.", "eV": {"r²SCAN+rVV10": -0.37, "HSE06-D3(BJ)": -0.32, "rev-vdW-DF2": -0.31, "RPBE": 0.17}, "agreement": "The slab's 3 methods with dispersion agree on the sign, and span 0.06 eV, or 16% of r²SCAN+rVV10's value. RPBE, without dispersion, has the opposite sign to r²SCAN+rVV10.", "zero_point_term_to_add_eV": {"r²SCAN+rVV10": 0.06}}, {"quantity": "largest rise", "definition": "Each method's own largest rise from one state to a later one, between the reactants and the products, among the states that it calculated. In r²SCAN+rVV10 it's from the adsorbed complex to the products apart.", "eV": {"r²SCAN+rVV10": 1.47, "HSE06-D3(BJ)": 1.45, "rev-vdW-DF2": 1.29, "RPBE": 0.71}, "agreement": "The slab's 3 methods with dispersion span 0.18 eV, or 12% of r²SCAN+rVV10's value.", "zero_point_term_to_add_eV": {"r²SCAN+rVV10": -0.17}}, {"quantity": "adsorption energy", "definition": "The energy of the adsorbed complex less that of the reactants apart. It's negative where the gas binds, before it reacts. Only places near the reacting sites were searched.", "eV": {"r²SCAN+rVV10": -1.2, "HSE06-D3(BJ)": -1.07, "rev-vdW-DF2": -1.03, "RPBE": -0.44}, "agreement": "The slab's 3 methods with dispersion agree on the sign, and span 0.17 eV, or 14% of r²SCAN+rVV10's value. RPBE, without dispersion, has the same sign as r²SCAN+rVV10.", "zero_point_term_to_add_eV": {"r²SCAN+rVV10": 0.12}}, {"quantity": "reaction energy", "definition": "The energy of the products apart less that of the reactants apart. It's negative where the step releases energy. The surface after was relaxed from this path's end, and may not be in its lowest form.", "eV": {"r²SCAN+rVV10": 0.27, "HSE06-D3(BJ)": 0.38, "rev-vdW-DF2": 0.26, "RPBE": 0.27}, "agreement": "The slab's 3 methods with dispersion agree on the sign, and span 0.12 eV, or 44% of r²SCAN+rVV10's value. RPBE, without dispersion, has the same sign as r²SCAN+rVV10.", "zero_point_term_to_add_eV": {"r²SCAN+rVV10": -0.05}}, {"quantity": "reaction energy to the lowest product found", "definition": "The same equation's energy, to the lowest product of a separate search over sites and conformers, which a learned potential proposed and DFT relaxed. No path to that product was calculated. This case's series take this value. Its route or site, before it relaxed: at the grafted Al, with the molecule's hydrogen going straight to the Cl. In it Hf98 is bonded to O92, O103, O86, O113, O107, O123 and O83; Al120 is bonded to O108, O103, O123, O112 and Cl122; O123 is bonded to H125, Al120 and Hf98.", "eV": {"r²SCAN+rVV10": -0.17, "HSE06-D3(BJ)": -0.04, "rev-vdW-DF2": -0.13, "RPBE": -0.18}, "agreement": "The slab's 3 methods with dispersion agree on the sign, and span 0.13 eV, or 76% of r²SCAN+rVV10's value. RPBE, without dispersion, has the same sign as r²SCAN+rVV10."}], "notes": ["Where two minima follow each other on the path, the saddle between them wasn't located. They can differ in conformation or in bonding.", "No rate is given, since the barrier or the vibrations that were calculated don't support one.", "HSE06-D3(BJ)'s exact exchange is on VASP's coarser grid (PRECFOCK = Fast). "], "states": {"about": "All of these are r²SCAN+rVV10's, unless a key names another method. An atom's number is its place in the cell, and a bonded neighbour is any atom within about 1.3 times the sum of the covalent radii, which at a saddle can be a mere contact. Energies count from the surface before the step, with any arriving gas far away. An imaginary wavenumber is from DFT's curvature along a direction that the optimiser's model gave, so its size is roughly a lower limit. Stiff vibrations are the harmonic ones above 1300 cm⁻¹, of the atoms around the reacting bonds alone. A slab's gap and edges are those of the whole thin slab at its k-points, surface states and underside included, so they aren't the material's own. Where a molecule has no bound empty level, its LUMO is a state of its box. The dipole is the whole cell's, and is positive where its positive end is on top. Bader's charges are from VASP's smooth valence density, in basins that critic2 found, and in tests lay up to 0.23 e from those of our DFT code (about 6% of Si's, and 10% of H's). ", "in_order": [{"state": "the surface before the step", "is": "a minimum", "lengths_Å": {"Al120–Cl122": 2.14}, "stiff_vibrations_per_cm": [3767], "bonded_neighbours_Å": {"Al120": "O108 1.80, O103 1.81, O112 1.93, Cl122 2.14, Cl121 2.32", "Cl122": "Al120 2.14"}, "bader_charges_e": {"Al120": 2.46, "Cl122": -0.82}, "gap_eV": {"r²SCAN+rVV10": 4.46, "HSE06-D3(BJ)": 5.5}, "band_edges_from_the_vacuum_eV": {"r²SCAN+rVV10": {"highest_filled": -7.61, "lowest_empty": -3.15}, "HSE06-D3(BJ)": {"highest_filled": -8.26, "lowest_empty": -2.77}}, "dipole_e_Å": -0.48}, {"state": "the arriving gas", "is": "a molecule of H₂O", "lengths_Å": {"O123–H124": 0.96}, "stiff_vibrations_per_cm": [1629, 3778, 3882], "bonded_neighbours_Å": {"O123": "H124 0.96, H125 0.96", "H124": "O123 0.96"}, "bader_charges_e": {"O123": -1.25, "H124": 0.62}, "homo_lumo_gap_eV": {"r²SCAN+rVV10": 7.19, "HSE06-D3(BJ)": 7.95}}, {"state": "the adsorbed complex", "is": "a minimum off the path, the lowest that was found with the gas whole, which may lie at another site", "energy_eV": -1.2, "lengths_Å": {"O123–H124": 0.98, "O123–Hf99": 2.31, "H125–Hf99": 2.7}, "stiff_vibrations_per_cm": [1616, 3569, 3656, 3770], "bonded_neighbours_Å": {"Hf99": "O106 1.98, O90 2.06, O88 2.13, O114 2.17, O101 2.20, O81 2.24, O123 2.31", "O123": "H125 0.97, H124 0.98, Hf99 2.31", "H124": "O123 0.98", "H125": "O123 0.97"}, "bader_charges_e": {"Hf99": 2.66, "O123": -1.32, "H124": 0.67, "H125": 0.69, "sum over the atoms from the gas": 0.04}, "gap_eV": {"r²SCAN+rVV10": 4.6, "HSE06-D3(BJ)": 5.64}, "dipole_e_Å": -0.32, "other_bonds_since_the_reactants": "Hf99–O123 formed"}, {"state": "the path's start", "is": "a minimum", "energy_eV": -0.61, "lengths_Å": {"H124–Cl122": 2.49, "Al120–O123": 3.65, "O123–H124": 0.97, "Al120–Cl122": 2.17}}, {"state": "saddle 1", "is": "a saddle", "energy_eV": -0.37, "lengths_Å": {"H124–Cl122": 2.67, "Al120–O123": 2.78, "O123–H124": 0.97, "Al120–Cl122": 2.19}, "angles_deg": {"O123–H124–Cl122": 111, "Al120–Cl122–H124": 75, "H124–O123–Al120": 93, "Cl122–Al120–O123": 78}, "stiff_vibrations_per_cm": [1642, 3723, 3755, 3808], "bonded_neighbours_Å": {"Al120": "O108 1.81, O103 1.82, O112 1.91, Cl122 2.19, Cl121 2.32", "Cl122": "Al120 2.19", "O123": "H125 0.97, H124 0.97", "H124": "O123 0.97"}, "bader_charges_e": {"Al120": 2.47, "Cl122": -0.82, "O123": -1.27, "H124": 0.63}, "gap_eV": {"r²SCAN+rVV10": 4.62, "HSE06-D3(BJ)": 5.65}, "dipole_e_Å": -0.19}, {"state": "intermediate 1", "is": "a minimum", "energy_eV": -0.72, "lengths_Å": {"H124–Cl122": 2.37, "Al120–O123": 2.0, "O123–H124": 0.97, "Al120–Cl122": 2.31}}, {"state": "saddle 2", "is": "a saddle", "energy_eV": -0.55, "lengths_Å": {"H124–Cl122": 1.96, "Al120–O123": 1.92, "O123–H124": 1.02, "Al120–Cl122": 2.89}, "angles_deg": {"O123–H124–Cl122": 145, "Al120–Cl122–H124": 51, "H124–O123–Al120": 95, "Cl122–Al120–O123": 69}, "stiff_vibrations_per_cm": [1601, 2842, 3693, 3738], "bonded_neighbours_Å": {"Al120": "O103 1.80, O108 1.80, O112 1.86, O123 1.92, Cl121 2.28", "Cl122": "none", "O123": "H125 0.97, H124 1.02, Al120 1.92", "H124": "O123 1.02"}, "bader_charges_e": {"Al120": 2.49, "Cl122": -0.77, "O123": -1.37, "H124": 0.66}, "gap_eV": {"r²SCAN+rVV10": 4.41, "HSE06-D3(BJ)": 5.39}, "dipole_e_Å": 0.04}, {"state": "intermediate 2", "is": "a minimum", "energy_eV": -0.98, "lengths_Å": {"H124–Cl122": 2.11, "Al120–O123": 1.95, "O123–H124": 1.0, "Al120–Cl122": 4.26}, "other_bonds_since_the_reactants": "Hf99–Cl122 formed"}, {"state": "the path's end", "is": "no minimum, but the point to which the atoms were dragged", "energy_eV": 0.17, "lengths_Å": {"H124–Cl122": 1.28, "Al120–O123": 1.73, "O123–H124": 3.1, "Al120–Cl122": 5.32}}, {"state": "the surface after the step", "is": "a minimum", "lengths_Å": {"Al120–O123": 1.72}, "stiff_vibrations_per_cm": [3778, 3882], "bonded_neighbours_Å": {"Al120": "O123 1.72, O108 1.81, O103 1.82, O112 1.92, Cl121 2.35", "O123": "H125 0.96, Al120 1.72"}, "bader_charges_e": {"Al120": 2.48, "O123": -1.45}, "gap_eV": {"r²SCAN+rVV10": 4.6, "HSE06-D3(BJ)": 5.83}, "band_edges_from_the_vacuum_eV": {"r²SCAN+rVV10": {"highest_filled": -7.28, "lowest_empty": -2.68}, "HSE06-D3(BJ)": {"highest_filled": -8.12, "lowest_empty": -2.3}}, "dipole_e_Å": -0.2}, {"state": "the leaving gas", "is": "a molecule of HCl", "lengths_Å": {"H124–Cl122": 1.28}, "stiff_vibrations_per_cm": [2971], "bonded_neighbours_Å": {"Cl122": "H124 1.28", "H124": "Cl122 1.28"}, "bader_charges_e": {"Cl122": -0.29, "H124": 0.29}, "homo_lumo_gap_eV": {"r²SCAN+rVV10": 7.8, "HSE06-D3(BJ)": 8.31}}]}, "structures": {"about": "Positions in Å of the reacting groups and the atoms that hold them, with the vacuum along +z. The slab is periodic in its plane, so two bonded atoms may be printed a cell apart. The minima and saddles are r²SCAN+rVV10's.", "the path's start": "O103 5.57 9.47 16.41; O108 7.48 11.55 16.74; O112 7.93 9.11 17.06; Al120 6.58 10.33 17.65; Cl121 4.72 11.61 18.22; Cl122 7.14 10.04 19.72; O123 7.50 13.39 19.41; H124 7.71 12.46 19.59; H125 6.55 13.44 19.54", "saddle 1": "O103 5.58 9.49 16.36; O108 7.46 11.53 16.71; O112 7.97 9.15 17.10; Al120 6.56 10.29 17.68; Cl121 4.78 11.69 18.21; Cl122 6.44 9.21 19.57; O123 7.80 12.05 19.45; H124 7.91 11.37 20.13; H125 6.95 12.45 19.66", "saddle 2": "O103 5.63 9.62 16.16; O108 7.51 11.57 16.80; O112 7.91 9.12 17.11; Al120 6.52 10.28 17.57; Cl121 4.75 11.52 18.27; Cl122 5.40 7.83 18.63; O123 7.01 10.05 19.42; H124 6.53 9.15 19.53; H125 6.54 10.66 20.00", "the surface after the step": "O103 5.58 9.49 16.36; O108 7.50 11.56 16.76; O112 7.95 9.11 17.04; Al120 6.58 10.30 17.66; Cl121 4.73 11.64 18.20; O123 6.87 9.78 19.27; H125 6.34 10.12 20.00"}, "notes_on_the_results": {"doubts": ["The path's start lies 0.59 eV above the adsorbed complex. No path up to it was converged, so a higher saddle may lie there. Or a much easier way may start from that complex.", "In the adsorbed complex, from which the barrier counts, the gas is bonded to Hf99 and not to the reacting site. It binds there by 1.20 eV in r²SCAN+rVV10, so much of that value may be its release, and not the reaction's own barrier."]}, "run_times": ["search for the lowest product with the learned potential PET-MAD and D3(BJ), 2 runs (124 to 125 atoms): 486 to 528 s each on 16 vCPUs (AMD EPYC).", "first guesses at the step's saddles with the learned potential PET-MAD and D3(BJ), 2 runs (124 to 125 atoms): 515 to 542 s each on 16 vCPUs (AMD EPYC).", "relaxations with a learned potential, and not DFT, 3 runs (122 to 125 atoms): 34 to 40 s each on one shared H100.", "checks of the proposed structures with the learned potential PET-MAD and D3(BJ), 3 runs (124 to 125 atoms): 36 to 179 s each on 8 vCPUs (AMD EPYC, Intel Xeon).", "r²SCAN+rVV10 relaxation in VASP, with the learned potential PET-MAD choosing the steps, 12 runs (120 to 125 atoms): 458 to 6,289 s each on 32 vCPUs (AMD EPYC, Intel Xeon).", "r²SCAN+rVV10 single point in VASP, after a rough start in RPBE, 18 runs (120 to 125 atoms): 279 to 572 s each on 32 vCPUs (AMD EPYC, Intel Xeon).", "r²SCAN+rVV10 relaxation of a molecule in VASP, with the learned potential PET-MAD choosing the steps, 3 runs (2 to 4 atoms): 50 to 92 s each on 8 vCPUs (AMD EPYC, Intel Xeon).", "r²SCAN+rVV10 single point of a molecule in VASP, after a rough start in RPBE, 3 runs (2 to 4 atoms): 86 to 102 s each on 8 vCPUs (AMD EPYC, Intel Xeon).", "relaxations with the learned potential PET-MAD and D3(BJ), 2 runs (122 to 123 atoms): 137 to 196 s each on 16 vCPUs (AMD EPYC).", "search for the step's paths with the learned potential PET-MAD and D3(BJ) (125 atoms): 12,058 s on 16 vCPUs (AMD EPYC).", "searches for saddles and their ends with a learned potential, and not DFT, 3 runs (125 atoms): 31 to 612 s each on one shared H100.", "turning groups about their bonds, with no energies: 6 s on 4 vCPUs (AMD EPYC).", "r²SCAN+rVV10 search for saddles and their ends in VASP, with the learned potential PET-MAD choosing the steps (125 atoms): 45,720 s on 32 vCPUs (AMD EPYC).", "rev-vdW-DF2 single point in VASP, after a rough start in RPBE, 6 runs (122 to 125 atoms): 307 to 1,043 s each on 16 vCPUs (AMD EPYC, Intel Xeon).", "RPBE single point in VASP, after a rough start in RPBE, 6 runs (122 to 125 atoms): 209 to 266 s each on 16 vCPUs (AMD EPYC, Intel Xeon).", "HSE06-D3(BJ) single point in VASP, after a rough start in RPBE, 6 runs (122 to 125 atoms): 693 to 2,648 s each on 32 vCPUs (AMD EPYC, Intel Xeon).", "rev-vdW-DF2 single point of a molecule in VASP, after a rough start in RPBE, 2 runs (2 to 3 atoms): 30 to 31 s each on 8 vCPUs (AMD EPYC, Intel Xeon).", "RPBE single point of a molecule in VASP, after a rough start in RPBE, 2 runs (2 to 3 atoms): 16 to 17 s each on 8 vCPUs (AMD EPYC, Intel Xeon).", "HSE06-D3(BJ) single point of a molecule in VASP, after a rough start in RPBE, 2 runs (2 to 3 atoms): 23 to 25 s each on 8 vCPUs (AMD EPYC, Intel Xeon).", "r²SCAN+rVV10 force constants by finite differences in VASP, 5 runs (122 to 125 atoms): 2,719 to 6,058 s each on 32 vCPUs (AMD EPYC, Intel Xeon).", "r²SCAN+rVV10 force constants by finite differences in VASP, 2 runs (2 to 3 atoms): 262 to 363 s each on 8 vCPUs (AMD EPYC, Intel Xeon)."]}